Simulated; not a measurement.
{"formula": "VSn", "space_group": "I4/mmm", "property": "magnetic moments under pressure", "method": {"name": "r²SCAN, from cells of slightly less and more volume with the shape and atoms relaxed, at 0 K", "program": "dft", "known_error": "In our tests of r²SCAN on three strongly magnetic metals, the net moment's fall with pressure was within 12% of the measured one in two of them, but three times too small in YFe₂, and in 29 crystals whose d ln m/d ln V was 1 or more, another meta-GGA found no magnetic order in half, and typically differed by a factor of two in the rest."}, "notes": ["r²SCAN can give V, Cr or Mn moments that are too large, or that the real metal lacks, and may then make it far too soft. In one test, on ten metals in which a third or more of the atoms were of those elements and had at least 1 μB, three bulk moduli were 24 to 43% below the measured ones, and the rest within 18%.", "The values leave out spin–orbit coupling.", "The remaining notes are on the crystal's structure and ground state.", "r²SCAN puts grey tin, the reference for Sn, about 0.1 eV per atom too far below white tin, the metal (against the real difference in Mehl et al., arXiv:2010.07168). So a metal's formation energy can be about 0.1 eV too high for each Sn atom, as our fit to measured intermetallics also finds, with a wide scatter. That changes its energy above the hull only where elemental Sn is a competing phase.", "r²SCAN can give a metal moments that are too large, or that the real one lacks, and can choose the wrong order."], "values": {"log_moment_slope_with_log_volume": 2.93, "hydrostatic_bulk_modulus_GPa": 86.6}, "structure": {"cell": {"a": 3.255, "c": 14.812}, "sites": [["V", "4e", 0, 0, 0.2079], ["Sn", "4e", 0, 0, 0.4026]], "relaxed_in": "r²SCAN", "starting_structure": "a calculated one from the Alexandria database"}, "ground_state": {"method": "r²SCAN", "program": "dft", "energy_above_hull_meV_per_atom": 77, "magnetic_order": "antiferromagnetic"}, "notes_on_the_results": {"notes": ["With 2% less and more volume (steps of 0.02 in ln V), and the shape and atoms relaxed, in the same magnetic order, the pressure changes by +1.82 and −1.64 GPa, which is a bulk modulus of 86.6 GPa. Each 1% of volume changes a by 0.36% and c by 0.28%.", "The integral of the spin density's size, which is 0.84 μB per atom, changes by −6.00% when squeezed and by +5.72% when stretched, so d ln m/d ln V is 2.93.", "The remaining notes are on the crystal's structure and ground state.", "Another structure of this formula, one built by analogy with a form of CoSn, in space group P6/mmm, lies 70 meV per atom below the crystal."]}, "run_times": {"this_property": ["r²SCAN relaxation in a fixed cell, 5 runs (4 atoms, 2,700 k-points, spin-polarised): from 17 s (2 steps) to 37 s (3 steps) on 16 vCPUs (Intel Xeon), summing to 2.1 min."]}}